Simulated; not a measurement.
{"formula": "AgCd2GaO4", "space_group": "I-42m", "property": "phonon spectrum", "method": {"name": "harmonic phonons by finite displacements in r²SCAN", "program": "The DFT code for the forces and phonopy 4.13 for the dynamical matrices, with our own scripts for the force constants, their interpolation and the sums", "known_error": "In our tests on crystals that r²SCAN makes metals without moments, the entropy at 298 K was typically 2% from the measured one and at worst 13% too low (13 crystals), the highest optical frequency at Γ, without any longitudinal shift, typically 4% and at worst 14% (14), and the zone's boundary wasn't tested. Those tests had phonopy's usual interpolation, and not this one, which hasn't been tested against measurement. It's least sure for the softest sound waves, which it can make too stiff or too soft, and so for the displacements, above all in layers, chains or molecules."}, "notes": ["The force constants are from frozen waves at 10 distinct wavevectors, on a superlattice that is at least 14 Å across. The softest waves were calculated again with more k-points.", "The electrons are smeared by 0.15 eV, which weakens any anomaly that comes from the Fermi surface.", "The sums over the modes are given whether or not the crystal survives to each temperature, and leave out anharmonicity, thermal expansion and the electrons' part.", "The k-points can move a metal's low modes far: in our tests a denser mesh raised one by half in one metal, and made a large imaginary one real in another.", "An instability that the Fermi surface causes between the calculated wavevectors could be missed, as could a weak one to a uniform strain.", "The Debye temperature is that of a Debye spectrum with the same mean frequency, and can lie far from the usual one, which rests on the sound waves.", "Wavevectors q are in the reciprocal axes of the conventional cell.", "The remaining notes are on the crystal's structure and ground state.", "r²SCAN puts Cu's and Ag's filled d levels too high, so such a compound's gap is typically 0.8 to 1.5 eV too narrow, and can close."], "caution": "Some of these results are doubtful; see the notes after them.", "structure": {"cell": {"a": 5.182, "c": 8.828}, "sites": [["Ag", "2a", 0, 0, 0], ["Cd", "4d", 0, 0.5, 0.25], ["Ga", "2b", 0, 0, 0.5], ["O", "8i", 0.2083, 0.2083, 0.382]], "relaxed_in": "r²SCAN", "starting_structure": "a calculated one, made by putting other elements into a structure from the Materials Project or the Crystallography Open Database and relaxing it with the learned potential PET-OMat"}, "values": {"has_imaginary_modes": false, "highest_frequency_cm-1": 648, "optical_frequencies_at_gamma_cm-1": [36, 54, 54, 86, 130, 130, 178, 178, 201, 272, 293, 293, 343, 414, 414, 449, 458, 574, 595, 595, 645], "frequencies_at_zone_boundary_cm-1": {"q = (1/2, 0, 1/2)": [26, 35, 64, 67, 68, 84, 100, 113, 134, 148, 182, 212, 254, 310, 315, 319, 408, 429, 470, 472, 584, 605, 615, 645], "q = (1/2, 1/2, 0)": [30, 31, 48, 50, 60, 73, 81, 95, 156, 175, 195, 228, 267, 277, 283, 335, 388, 431, 451, 485, 595, 598, 604, 647], "q = (0, 0, 1)": [38, 49, 49, 53, 62, 62, 102, 102, 123, 179, 194, 194, 289, 289, 327, 354, 398, 427, 427, 497, 591, 591, 622, 648]}, "dispersion_cm-1": {"(ζ, 0, 0)": {"ζ = 0": [0, 0, 0, 36, 54, 54, 86, 130, 130, 178, 178, 201, 272, 293, 293, 343, 414, 414, 449, 458, 574, 595, 595, 645], "ζ = 1/4*": [21, 32, 39, 59, 70, 71, 89, 118, 127, 167, 187, 210, 264, 298, 303, 335, 420, 447, 453, 456, 577, 601, 606, 644], "ζ = 1/2": [25, 50, 54, 57, 83, 83, 94, 111, 133, 147, 186, 211, 254, 312, 316, 319, 407, 441, 443, 491, 581, 609, 613, 646], "ζ = 3/4*": [32, 54, 54, 59, 62, 70, 97, 101, 137, 175, 191, 192, 270, 295, 330, 337, 398, 431, 434, 496, 588, 600, 618, 647], "ζ = 1": [38, 49, 49, 53, 62, 62, 102, 102, 123, 179, 194, 194, 289, 289, 327, 354, 398, 427, 427, 497, 591, 591, 622, 648]}, "(ζ, ζ, 0)": {"ζ = 0": [0, 0, 0, 36, 54, 54, 86, 130, 130, 178, 178, 201, 272, 293, 293, 343, 414, 414, 449, 458, 574, 595, 595, 645], "ζ = 1/8*": [15, 18, 37, 52, 55, 70, 85, 124, 129, 178, 181, 207, 270, 289, 303, 339, 414, 445, 448, 455, 576, 596, 604, 644], "ζ = 1/4": [27, 28, 45, 48, 82, 84, 101, 104, 124, 171, 186, 217, 265, 279, 316, 329, 408, 440, 452, 483, 578, 599, 619, 645], "ζ = 3/8*": [30, 32, 44, 56, 75, 77, 80, 102, 145, 171, 192, 225, 266, 270, 302, 333, 396, 432, 451, 489, 584, 602, 613, 648], "ζ = 1/2": [30, 31, 48, 50, 60, 73, 81, 95, 156, 175, 195, 228, 267, 277, 283, 335, 388, 431, 451, 485, 595, 598, 604, 647]}, "(0, 0, ζ)": {"ζ = 0": [0, 0, 0, 36, 54, 54, 86, 130, 130, 178, 178, 201, 272, 293, 293, 343, 414, 414, 449, 458, 574, 595, 595, 645], "ζ = 1/4*": [16, 16, 31, 47, 55, 55, 82, 126, 126, 182, 182, 209, 292, 292, 297, 342, 416, 416, 433, 472, 589, 595, 595, 645], "ζ = 1/2": [35, 35, 39, 56, 56, 72, 78, 117, 117, 187, 187, 204, 291, 291, 331, 344, 416, 420, 420, 486, 593, 593, 615, 646], "ζ = 3/4*": [39, 46, 46, 59, 59, 59, 107, 107, 108, 189, 192, 192, 290, 290, 330, 353, 403, 425, 425, 494, 592, 592, 624, 648], "ζ = 1": [38, 49, 49, 53, 62, 62, 102, 102, 123, 179, 194, 194, 289, 289, 327, 354, 398, 427, 427, 497, 591, 591, 622, 648]}}, "density_of_states": {"bin_width_cm-1": 40, "percent_of_modes": [6, 17, 10, 5, 8, 4, 5, 7, 5, 2, 7, 5, 2, 0, 6, 6, 4]}, "mean_frequency_cm-1": 276, "mean_frequency_by_element_cm-1": {"Ag": 65, "Cd": 117, "Ga": 243, "O": 417}, "debye_temperature_of_the_mean_frequency_K": 530, "widest_gap_cm-1": 77, "branch_groups": [{"branches": 12, "range_cm-1": [0, 229], "kinetic_energy_percent": {"Cd": 46, "Ag": 25, "Ga": 17, "O": 12}}, {"branches": 4, "range_cm-1": [254, 354], "kinetic_energy_percent": {"O": 81, "Ga": 10}}, {"branches": 4, "range_cm-1": [388, 497], "kinetic_energy_percent": {"O": 93}}, {"branches": 3, "range_cm-1": [574, 623], "kinetic_energy_percent": {"O": 86, "Ga": 14}}, {"branches": 1, "range_cm-1": [644, 648], "kinetic_energy_percent": {"O": 99}}], "zero_point_energy_meV_per_atom": 51.4, "vibrational_free_energy_meV_per_atom": {"50 K": 50, "100 K": 46, "200 K": 28, "298 K": 2, "600 K": -117, "1000 K": -332}, "vibrational_entropy_J_per_K_mol_atoms": {"50 K": 5.4, "100 K": 11.7, "200 K": 21.8, "298 K": 29.5, "600 K": 45.1, "1000 K": 57.4}, "isochoric_heat_capacity_J_per_K_mol_atoms": {"50 K": 7.0, "100 K": 11.6, "200 K": 17.6, "298 K": 20.6, "600 K": 23.6, "1000 K": 24.5}, "isochoric_specific_heat_at_298_K_J_per_g_K": 0.354, "mean_on_site_force_constant_N_per_m": {"Ag": 43, "Cd": 144, "Ga": 355, "O": 189}, "rms_displacement_along_one_axis_at_298_K_Å": {"Ag": 0.202, "Cd": 0.126, "Ga": 0.104, "O": 0.123}, "rms_displacement_along_one_axis_at_0_K_Å": {"Ag": 0.059, "Cd": 0.044, "Ga": 0.041, "O": 0.06}, "rms_displacement_by_axis_at_298_K_Å": {"Ag": {"c": 0.283, "perpendicular to c": 0.145}, "Cd": {"c": 0.145, "perpendicular to c": 0.115}, "Ga": {"c": 0.111, "perpendicular to c": 0.101}, "O": {"c": 0.137, "perpendicular to c": 0.115}}}, "ground_state": {"method": "r²SCAN", "program": "dft", "energy_above_hull_meV_per_atom": 80, "magnetic_order": "none"}, "notes_on_the_results": {"notes": ["For the interpolation, each force constant is shared among its pair's periodic images, with weights that fall as the seventh power of their distance, and the shares are then adjusted to meet Born and Huang's conditions of rotational invariance and zero stress. That leaves the modes at the superlattice's own wavevectors as they were calculated.", "The zone's boundary is listed only where a wave doubles the cell. The softest mode there has 93% of its kinetic energy on Ag, and moves the atoms mostly along c. Ag moves furthest.", "It's calculated as a metal, without LO–TO splitting, so if the real crystal has a gap, the top of each band of modes may be too low.", "The dispersion's lines are in the reciprocal axes of the conventional cell, and run from Γ up to the wave that doubles the primitive cell. A point with * is interpolated, which is least sure for the lowest branches, and can make a real mode imaginary, or an imaginary one real."]}, "run_times": {"this_property": ["r²SCAN single point (8 atoms, 1,024 k-points): 37 s on 4 vCPUs (Intel Xeon).", "r²SCAN single point, 98 runs: from 18 s (8 atoms, 1,024 k-points) to 5.5 min (32 atoms, 256 k-points) on 16 vCPUs, summing to 2.9 h.", "phonopy, phonon spectrum and thermal properties from given force constants (8 atoms): 2 s on 4 vCPUs (Intel Xeon).", "phonopy, phonon spectrum and thermal properties from given force constants (8 atoms): 2 s on 1 vCPU (Intel Xeon).", "phonopy, phonon density of states from given force constants (8 atoms): 1 s on 1 vCPU (Intel Xeon).", "phonopy, phonon dispersion from given force constants (8 atoms): 1 s on 1 vCPU (Intel Xeon).", "Together these used 46 vCPU-hours."]}}